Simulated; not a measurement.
{"material": "amorphous Zr₀.₉Ti₀.₁O₂ on monolayer MoSe₂", "family": "amorphous insulators on monolayer channels", "design": {"channel": "MoSe2", "host": "Zr", "guest": "Ti", "share": 0.1, "nitrogen": 0}, "what": "one periodic stack of amorphous Zr₀.₉Ti₀.₁O₂ and monolayer MoSe₂, with two interfaces", "formula": "Mo12Ti4Zr36H8O84Se24", "method": "A stack is periodic, with one perfect trigonal prismatic sheet of 12 formula units between the two faces of a film of the insulator. The film was melted and quenched alone by the learned potential PET-MAD, with every mass set to 25 u, and four hydrogens on each face, which extra anions balance (two H₂O in an oxide). Restraints kept it within 21 Å, the anions apart, and each hydrogen on an anion near its face. That potential, with D3's dispersion, laid the sheet on the film and set the stack's height. Then r²SCAN+rVV10 relaxed its atoms for up to about eight steps at Γ, and r²SCAN at one other k-point lined up the sheet and the film's middle by the potentials at their atoms. The insulator's edges are medians over 6 cells of the glass alone, which PET-MAD quenched and r²SCAN relaxed. They are from PBE0 with 1/ε∞ of exact exchange, in one snapshot of PET-MAD's zero-point and 300 K vibrations. The sheet is cut from the 2H crystal, as r²SCAN+rVV10 relaxes that. Its edges are the free sheet's in HSE06, each moved as spin–orbit coupling moves r²SCAN's. The code is our DFT code, but for the crystal, the spin–orbit shifts and the glass's ε∞, which are VASP's.", "check_against_measurements": {"summary": "This method failed its check, against 20 barriers for holes by photoemission on MoS₂ and WS₂ of one or more layers. A change of insulator was 1.31 eV off (root mean square), where 0.5 was allowed and predicting no change gives 1.28. The values were 1.0 eV off, and the worst, one each of TiO₂ and ZnO, 2.5 eV. Three changes of channel on silica were 0.95 eV off, against 0.57. Six conduction edges by internal photoemission were from 0.4 eV too low to 1.4 eV too high. These figures are from before hydrogen was tethered to the anions in the melt. The channel's gap, which the barrier for electrons subtracts, is unchecked, as are the density, the permittivity and the bonds.", "properties": {}}, "caveats": ["The barriers rest on the dipoles of the film's faces, which the potential and the assumed amount of hydrogen set, and the standard errors leave that out. The potential feels no long-range field, and nothing keeps a film unpolarised. So a stack's barriers are for the film's middle, between faces whose own can differ by 2 eV. An insulator that is grown on a sheet may meet it quite differently, and its screening of the sheet's gap isn't included.", "A stack has a gap if r²SCAN gives it over 0.3 eV at its one k-point. The others are averaged in, and the mean is unsound if they are the majority.", "By our own rule, a cell is partly crystallised if its cations' strongest Bragg peak is over half a perfect crystal's. Glassy ones have 0.15 to 0.4 of it, and some lie between.", "The hybrid's gaps of these glasses can miss those of real films by about 2 eV either way. Silica's is 9.9 eV against a measured 8.9 (Afanas'ev and Stesmans, 2000).", "The quick quench leaves defects in some films, such as molecules of water, or silicon with under four anions."], "this_stack": {"electron_barrier_ev": 1.691, "hole_barrier_ev": 2.033, "r2scan_gap_at_one_k_point_ev": 1.973}, "mean_of_all_stacks": {"electron_barrier_ev": 1.371, "hole_barrier_ev": 2.355, "percent_with_a_gap": 100.0}, "partly_crystallised": false, "strongest_bragg_peak_of_the_cations": 0.251, "closest_pair_across_without_hydrogen": {"atoms": "Se–O", "angstrom": 2.73}, "hydrogens_on_no_anion": 0, "oxygens_with_two_or_more_hydrogens": 0, "quench_ps": 13.8, "structure_from_learned_potential": {"lattice_angstrom": [[11.46, 0.0, 0.0], [-5.73, 9.924, 0.0], [0.0, 0.0, 24.332]], "sites_fractional": [["Mo", 0.186, 0.6809, 0.058], ["Se", 0.8524, 0.348, 0.9905], ["Se", 0.8532, 0.3492, 0.1266], ["Mo", 0.3541, 0.0144, 0.0561], ["Se", 0.0191, 0.6803, 0.9895], ["Se", 0.02, 0.6819, 0.1256], ["Mo", 0.1867, 0.1828, 0.0561], ["Se", 0.8508, 0.8475, 0.9909], ["Se", 0.856, 0.8508, 0.127], ["Mo", 0.3521, 0.5149, 0.0588], ["Se", 0.0174, 0.1821, 0.9899], ["Se", 0.0229, 0.1835, 0.1256], ["Mo", 0.519, 0.8472, 0.0597], ["Se", 0.1862, 0.5145, 0.9903], ["Se", 0.1855, 0.5153, 0.1266], ["Mo", 0.5193, 0.3488, 0.0578], ["Se", 0.1842, 0.0127, 0.9888], ["Se", 0.1886, 0.016, 0.1219], ["Mo", 0.6859, 0.6812, 0.0596], ["Se", 0.354, 0.3512, 0.9895], ["Se", 0.3517, 0.3467, 0.1258], ["Mo", 0.8538, 0.0161, 0.0592], ["Se", 0.52, 0.6816, 0.9915], ["Se", 0.5187, 0.6804, 0.1275], ["Mo", 0.6866, 0.1821, 0.059], ["Se", 0.3541, 0.8463, 0.9897], ["Se", 0.3513, 0.849, 0.126], ["Mo", 0.8528, 0.515, 0.0583], ["Se", 0.5219, 0.183, 0.9895], ["Se", 0.5175, 0.1809, 0.1257], ["Mo", 0.0191, 0.8468, 0.0573], ["Se", 0.6865, 0.5167, 0.9907], ["Se", 0.6854, 0.5134, 0.1265], ["Mo", 0.0198, 0.3495, 0.0584], ["Se", 0.6856, 0.0137, 0.9927], ["Se", 0.6868, 0.0157, 0.1276], ["O", 0.001, 0.5721, 0.2723], ["O", 0.3072, 0.7371, 0.3872], ["O", 0.1424, 0.9101, 0.836], ["Zr", 0.1045, 0.3266, 0.7717], ["O", 0.7593, 0.2774, 0.598], ["Zr", 0.7881, 0.161, 0.721], ["O", 0.0903, 0.0244, 0.5544], ["O", 0.0402, 0.218, 0.3459], ["O", 0.4248, 0.1903, 0.2893], ["Zr", 0.0206, 0.8049, 0.6495], ["O", 0.1963, 0.5211, 0.3283], ["O", 0.5336, 0.871, 0.5664], ["O", 0.7056, 0.0384, 0.3258], ["O", 0.7393, 0.7314, 0.7311], ["O", 0.5946, 0.1013, 0.681], ["O", 0.08, 0.171, 0.6429], ["Zr", 0.1424, 0.6856, 0.3378], ["O", 0.9123, 0.0921, 0.2468], ["Zr", 0.077, 0.3884, 0.3946], ["Zr", 0.259, 0.0285, 0.574], ["Ti", 0.8767, 0.1716, 0.3038], ["Zr", 0.4987, 0.1804, 0.49], ["Zr", 0.6311, 0.066, 0.5994], ["O", 0.0441, 0.2757, 0.5584], ["Zr", 0.6399, 0.88, 0.4919], ["O", 0.1896, 0.3047, 0.8442], ["O", 0.1724, 0.518, 0.7758], ["Zr", 0.2222, 0.4237, 0.5066], ["O", 0.0339, 0.8342, 0.7308], ["O", 0.0157, 0.4724, 0.5986], ["Zr", 0.752, 0.7132, 0.5644], ["Zr", 0.3827, 0.6065, 0.3635], ["O", 0.5767, 0.6847, 0.5205], ["O", 0.1082, 0.1313, 0.7652], ["O", 0.9268, 0.5978, 0.6781], ["Ti", 0.1036, 0.1265, 0.3946], ["O", 0.3114, 0.4504, 0.5918], ["O", 0.813, 0.8953, 0.53], ["O", 0.7626, 0.726, 0.3839], ["O", 0.6505, 0.4888, 0.5696], ["O", 0.901, 0.2002, 0.7952], ["Zr", 0.6814, 0.8512, 0.3552], ["O", 0.2787, 0.1779, 0.3703], ["O", 0.9643, 0.6122, 0.7977], ["Zr", 0.323, 0.6679, 0.7344], ["O", 0.9107, 0.68, 0.5823], ["O", 0.5507, 0.727, 0.4216], ["O", 0.5167, 0.9503, 0.4555], ["O", 0.0188, 0.9648, 0.433], ["O", 0.4966, 0.7942, 0.6757], ["O", 0.4877, 0.0982, 0.5702], ["Zr", 0.8112, 0.0155, 0.8314], ["O", 0.5571, 0.3626, 0.4448], ["Zr", 0.3194, 0.893, 0.4338], ["O", 0.9135, 0.7399, 0.2469], ["O", 0.3738, 0.226, 0.5358], ["O", 0.1205, 0.2487, 0.4465], ["O", 0.745, 0.9878, 0.4232], ["Zr", 0.4221, 0.6812, 0.6021], ["O", 0.2613, 0.793, 0.757], ["O", 0.6811, 0.0452, 0.8716], ["O", 0.2684, 0.5021, 0.4298], ["O", 0.7284, 0.2946, 0.7505], ["O", 0.1537, 0.0126, 0.2335], ["O", 0.7774, 0.8206, 0.2895], ["O", 0.6979, 0.2237, 0.4752], ["Zr", 0.947, 0.0619, 0.5804], ["O", 0.6505, 0.2678, 0.3527], ["Zr", 0.9618, 0.9505, 0.2505], ["O", 0.6568, 0.4917, 0.7906], ["O", 0.5984, 0.6746, 0.6234], ["O", 0.045, 0.4265, 0.478], ["Zr", 0.4945, 0.3085, 0.3665], ["O", 0.4601, 0.1062, 0.4089], ["Zr", 0.2327, 0.0209, 0.3063], ["Zr", 0.8155, 0.4776, 0.6103], ["O", 0.404, 0.258, 0.6442], ["Zr", 0.226, 0.1726, 0.6974], ["O", 0.2583, 0.5923, 0.6573], ["Zr", 0.1197, 0.3795, 0.6382], ["Zr", 0.664, 0.1189, 0.4021], ["O", 0.7246, 0.7948, 0.8534], ["O", 0.6738, 0.4239, 0.6757], ["Zr", 0.5393, 0.2389, 0.7023], ["Zr", 0.5775, 0.565, 0.4521], ["O", 0.0003, 0.5171, 0.3807], ["Zr", 0.6286, 0.646, 0.7938], ["O", 0.8655, 0.3071, 0.2722], ["Zr", 0.8378, 0.4148, 0.33], ["O", 0.862, 0.2657, 0.3794], ["O", 0.2386, 0.8418, 0.2748], ["O", 0.5131, 0.7494, 0.3149], ["O", 0.9732, 0.3085, 0.6987], ["O", 0.3239, 0.1807, 0.885], ["O", 0.411, 0.4466, 0.4989], ["Zr", 0.8112, 0.5004, 0.7482], ["Ti", 0.106, 0.7834, 0.7837], ["O", 0.9697, 0.032, 0.8703], ["O", 0.0998, 0.7424, 0.4673], ["Ti", 0.8085, 0.6787, 0.3166], ["O", 0.1896, 0.0007, 0.6543], ["Zr", 0.696, 0.8416, 0.6805], ["Zr", 0.8802, 0.3092, 0.5268], ["O", 0.3807, 0.1841, 0.7474], ["O", 0.7821, 0.0403, 0.648], ["O", 0.2333, 0.3606, 0.7065], ["O", 0.1659, 0.8105, 0.5883], ["O", 0.2054, 0.8895, 0.3701], ["O", 0.2614, 0.6198, 0.538], ["O", 0.4791, 0.4838, 0.3735], ["Zr", 0.4529, 0.3921, 0.5803], ["Zr", 0.9478, 0.7719, 0.4331], ["O", 0.3064, 0.9968, 0.4957], ["Zr", 0.1531, 0.0882, 0.8409], ["O", 0.7783, 0.0918, 0.5407], ["O", 0.4631, 0.6423, 0.776], ["O", 0.8779, 0.4854, 0.5253], ["O", 0.7805, 0.6622, 0.4811], ["O", 0.9599, 0.7013, 0.3543], ["O", 0.0454, 0.9953, 0.3258], ["O", 0.871, 0.862, 0.6319], ["O", 0.7075, 0.4968, 0.3151], ["Zr", 0.0854, 0.6352, 0.5392], ["O", 0.7309, 0.9671, 0.7525], ["H", 0.9662, 0.6951, 0.2422], ["H", 0.2297, 0.8258, 0.2357], ["H", 0.4902, 0.1902, 0.2646], ["H", 0.0203, 0.516, 0.2489], ["H", 0.788, 0.7973, 0.8803], ["H", 0.3778, 0.138, 0.8862], ["H", 0.6768, 0.1248, 0.8794], ["H", 0.2366, 0.3673, 0.8733]]}, "structure_after_r2scan": {"lattice_angstrom": [[11.46, 0.0, 0.0], [-5.73, 9.924, 0.0], [0.0, 0.0, 24.332]], "sites_fractional": [["Mo", 0.2059, 0.6967, 0.0578], ["Se", 0.8723, 0.3633, 0.99], ["Se", 0.8728, 0.3634, 0.1271], ["Mo", 0.3737, 0.0296, 0.0557], ["Se", 0.0386, 0.6959, 0.9896], ["Se", 0.0403, 0.6969, 0.1266], ["Mo", 0.2064, 0.1973, 0.0561], ["Se", 0.8711, 0.8628, 0.9913], ["Se", 0.8753, 0.8663, 0.1273], ["Mo", 0.3729, 0.5302, 0.0589], ["Se", 0.0375, 0.1971, 0.9892], ["Se", 0.0431, 0.1988, 0.1262], ["Mo", 0.5394, 0.8625, 0.0592], ["Se", 0.2063, 0.5295, 0.99], ["Se", 0.2054, 0.5303, 0.1266], ["Mo", 0.5388, 0.3634, 0.0576], ["Se", 0.2034, 0.0273, 0.9884], ["Se", 0.2106, 0.0324, 0.1229], ["Mo", 0.7052, 0.6962, 0.0599], ["Se", 0.3735, 0.3661, 0.9891], ["Se", 0.3714, 0.3613, 0.1261], ["Mo", 0.8739, 0.032, 0.0592], ["Se", 0.5402, 0.6965, 0.9908], ["Se", 0.538, 0.6958, 0.1281], ["Mo", 0.7063, 0.1969, 0.0587], ["Se", 0.374, 0.8611, 0.989], ["Se", 0.3718, 0.8645, 0.126], ["Mo", 0.8724, 0.5299, 0.0585], ["Se", 0.5418, 0.1982, 0.989], ["Se", 0.5373, 0.1954, 0.1257], ["Mo", 0.04, 0.8629, 0.0581], ["Se", 0.7064, 0.532, 0.9904], ["Se", 0.7046, 0.5277, 0.1271], ["Mo", 0.0391, 0.3634, 0.0583], ["Se", 0.7064, 0.0291, 0.9919], ["Se", 0.7061, 0.0308, 0.1276], ["O", 0.9942, 0.5654, 0.2723], ["O", 0.2992, 0.7304, 0.3876], ["O", 0.1479, 0.915, 0.8347], ["Zr", 0.1005, 0.325, 0.7707], ["O", 0.7524, 0.2726, 0.5967], ["Zr", 0.7834, 0.1583, 0.7221], ["O", 0.0743, 0.0079, 0.5569], ["O", 0.0322, 0.2118, 0.3462], ["O", 0.4189, 0.1851, 0.2887], ["Zr", 0.0154, 0.8043, 0.6488], ["O", 0.1904, 0.5142, 0.329], ["O", 0.5253, 0.8663, 0.5667], ["O", 0.6992, 0.0332, 0.3264], ["O", 0.7338, 0.7229, 0.7324], ["O", 0.5904, 0.1068, 0.6827], ["O", 0.0718, 0.1647, 0.6429], ["Zr", 0.1357, 0.68, 0.3375], ["O", 0.9079, 0.0887, 0.2462], ["Zr", 0.0705, 0.3829, 0.3946], ["Zr", 0.2474, 0.015, 0.5713], ["Ti", 0.8695, 0.1654, 0.3033], ["Zr", 0.4903, 0.1751, 0.4903], ["Zr", 0.6227, 0.0619, 0.601], ["O", 0.0333, 0.2682, 0.5584], ["Zr", 0.6302, 0.8744, 0.4929], ["O", 0.1906, 0.3077, 0.8421], ["O", 0.171, 0.5173, 0.7743], ["Zr", 0.2139, 0.4132, 0.5064], ["O", 0.0302, 0.8396, 0.7299], ["O", 0.0109, 0.4701, 0.5996], ["Zr", 0.7419, 0.7065, 0.5659], ["Zr", 0.3765, 0.6012, 0.3645], ["O", 0.5639, 0.6772, 0.5231], ["O", 0.1014, 0.1298, 0.7639], ["O", 0.927, 0.5996, 0.6783], ["Ti", 0.0973, 0.12, 0.3938], ["O", 0.3014, 0.4415, 0.5915], ["O", 0.8026, 0.8878, 0.5308], ["O", 0.757, 0.7218, 0.3844], ["O", 0.6445, 0.4834, 0.5707], ["O", 0.8986, 0.1973, 0.7951], ["Zr", 0.6755, 0.8467, 0.3568], ["O", 0.2722, 0.1726, 0.3697], ["O", 0.9568, 0.6184, 0.7986], ["Zr", 0.3205, 0.6691, 0.733], ["O", 0.9018, 0.677, 0.5832], ["O", 0.5452, 0.7222, 0.4232], ["O", 0.5079, 0.9468, 0.4566], ["O", 0.0123, 0.9583, 0.432], ["O", 0.4917, 0.7948, 0.6744], ["O", 0.4779, 0.0865, 0.5689], ["Zr", 0.8166, 0.0124, 0.8312], ["O", 0.5487, 0.3559, 0.4454], ["Zr", 0.3127, 0.8887, 0.4326], ["O", 0.9039, 0.7332, 0.2465], ["O", 0.3678, 0.2193, 0.5409], ["O", 0.1148, 0.2427, 0.4463], ["O", 0.737, 0.9841, 0.4243], ["Zr", 0.4172, 0.6766, 0.6009], ["O", 0.2525, 0.7902, 0.7538], ["O", 0.6829, 0.0396, 0.8699], ["O", 0.2622, 0.4954, 0.4304], ["O", 0.728, 0.2948, 0.754], ["O", 0.1436, 0.9993, 0.2318], ["O", 0.7735, 0.8193, 0.2909], ["O", 0.6909, 0.2198, 0.4748], ["Zr", 0.9351, 0.0545, 0.5818], ["O", 0.6435, 0.263, 0.3527], ["Zr", 0.9542, 0.9444, 0.2496], ["O", 0.6419, 0.4775, 0.7859], ["O", 0.5888, 0.665, 0.6258], ["O", 0.0376, 0.4203, 0.4779], ["Zr", 0.4866, 0.3021, 0.3663], ["O", 0.455, 0.1025, 0.4085], ["Zr", 0.2269, 0.0144, 0.3043], ["Zr", 0.8141, 0.4753, 0.6106], ["O", 0.4091, 0.2686, 0.6513], ["Zr", 0.2209, 0.1684, 0.6966], ["O", 0.2551, 0.5878, 0.6568], ["Zr", 0.1136, 0.3757, 0.6376], ["Zr", 0.657, 0.1148, 0.402], ["O", 0.7318, 0.7919, 0.8514], ["O", 0.677, 0.4188, 0.6761], ["Zr", 0.5359, 0.2413, 0.7101], ["Zr", 0.5667, 0.5556, 0.454], ["O", 0.9941, 0.5122, 0.3806], ["Zr", 0.6219, 0.6373, 0.7947], ["O", 0.8558, 0.3, 0.2722], ["Zr", 0.8306, 0.4092, 0.3299], ["O", 0.8551, 0.2613, 0.3791], ["O", 0.2287, 0.8326, 0.2735], ["O", 0.5082, 0.745, 0.3164], ["O", 0.9667, 0.3051, 0.6982], ["O", 0.3319, 0.1943, 0.8836], ["O", 0.4032, 0.4372, 0.5001], ["Zr", 0.8095, 0.5009, 0.7477], ["Ti", 0.102, 0.7867, 0.7824], ["O", 0.9791, 0.0357, 0.8688], ["O", 0.0939, 0.7384, 0.4664], ["Ti", 0.803, 0.6752, 0.317], ["O", 0.1906, 0.9995, 0.6528], ["Zr", 0.6886, 0.8348, 0.6828], ["Zr", 0.8698, 0.3012, 0.5258], ["O", 0.3656, 0.1734, 0.7513], ["O", 0.7725, 0.0343, 0.649], ["O", 0.2273, 0.3566, 0.7055], ["O", 0.1586, 0.8025, 0.5868], ["O", 0.2023, 0.8854, 0.3683], ["O", 0.2548, 0.6123, 0.5372], ["O", 0.4729, 0.4788, 0.3745], ["Zr", 0.4479, 0.3881, 0.5836], ["Zr", 0.9378, 0.7648, 0.434], ["O", 0.2969, 0.9973, 0.4925], ["Zr", 0.163, 0.0951, 0.8381], ["O", 0.7675, 0.0844, 0.5413], ["O", 0.4649, 0.6477, 0.7745], ["O", 0.8737, 0.4818, 0.5254], ["O", 0.7694, 0.656, 0.482], ["O", 0.9545, 0.698, 0.3549], ["O", 0.0423, 0.992, 0.3248], ["O", 0.8599, 0.856, 0.6336], ["O", 0.7038, 0.4933, 0.3154], ["Zr", 0.0809, 0.627, 0.5373], ["O", 0.73, 0.9639, 0.7527], ["H", 0.957, 0.6892, 0.2407], ["H", 0.215, 0.8166, 0.2345], ["H", 0.4853, 0.185, 0.2644], ["H", 0.0116, 0.5093, 0.248], ["H", 0.7973, 0.7934, 0.877], ["H", 0.3919, 0.1586, 0.8866], ["H", 0.6776, 0.1183, 0.879], ["H", 0.2462, 0.3714, 0.8695]]}, "definitions": "The barrier for holes is the channel's valence edge less the insulator's, and that for electrons is the insulator's conduction edge less the channel's. By our own rule, the glass's valence edge passes over one filled level for every 20 anions, which in oxides usually puts it 0.2 to 0.7 eV under the highest, and with nitrogen can put it further. Its conduction edge passes over up to as many empty levels that are spread over fewer than ten atoms.", "run_times": ["r²SCAN and HSE06 on the channel in our DFT code, 2 runs (3 to 12 atoms): 10 to 58 s each on 16 vCPUs (AMD EPYC).", "melt, quench and vibrations of the glass with PET-MAD, 6 runs (99 atoms): 1,673 to 2,534 s each on 4 vCPUs (AMD EPYC, Intel Xeon).", "r²SCAN relaxation of the glass in our DFT code, 6 runs (99 atoms): 88 to 442 s each on 16 vCPUs (AMD EPYC, Intel Xeon).", "levels of the glass in our DFT code, once with HSE06 and twice with dielectric-dependent PBE0, 6 runs (99 atoms): 208 to 513 s each on 16 vCPUs (AMD EPYC, Intel Xeon).", "melt and quench of the film with PET-MAD, 16 runs (132 atoms): 1,542 to 2,679 s each on 4 vCPUs (AMD EPYC).", "relaxation of the sheet on the film with PET-MAD and D3, 16 runs (168 atoms): 608 to 863 s each on 4 vCPUs (AMD EPYC).", "r²SCAN+rVV10 relaxation of the stack in our DFT code, 16 runs (168 atoms): 90 to 227 s each on 16 vCPUs (AMD EPYC, Intel Xeon)."]}